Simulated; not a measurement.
{"formula": "KPdNpSe3", "space_group": "Cmcm", "property": "Bader charges", "method": {"name": "r²SCAN+rVV10, with Bader's analysis of the density", "program": "our DFT code", "known_error": "In our tests on over 100 crystals, our DFT code's and VASP's mean charges of an element differed by 0.01 e in the median, and by about 0.3 e at most, in perchlorates, where our DFT code's match a calculation with all the electrons."}, "notes": ["Sites are numbered by element in the order of the structure's list, and are given only where an element's atoms differ by 0.05 e or more.", "A Bader charge is not an oxidation state: in a salt it's usually smaller, and in an alloy it also counts how the atoms share the space.", "Our own script averages the atoms' charges, and gives any maximum of the density on a bond between two like atoms of a non-metal or metalloid to those atoms.", "Electrons between the atoms, as in an electride, count as an atom's unless the density has a maximum there.", "The values leave out spin–orbit coupling.", "The remaining notes are on the crystal's structure and ground state.", "A partly filled 5f shell has several states in r²SCAN, and a calculation can end in one that is up to 0.1 eV per atom above the lowest, with another gap and another ranking of the magnetic orders.", "The ground state's moments on neptunium are the spins alone, without the orbital moments that spin–orbit coupling brings. The real moments on neptunium, and their order, may be quite different, or they may vanish.", "r²SCAN puts the filled 5f levels of neptunium too high and the empty ones too low, which can close a gap.", "r²SCAN+rVV10 can give a metal moments that are too large, or that the real one lacks, and can choose the wrong order."], "caution": "The crystal's structure or ground state is in some doubt; see the notes after the results.", "structure": {"cell": {"a": 4.051, "b": 14.422, "c": 10.603}, "sites": [["K", "4c", 0, 0.2526, 0.25], ["Pd", "4c", 0, 0.5367, 0.25], ["Np", "4a", 0, 0, 0], ["Se", "4c", 0, 0.933, 0.25], ["Se", "8f", 0, 0.3665, 0.5516]], "relaxed_in": "r²SCAN+rVV10", "starting_structure": "a calculated one from the Alexandria database"}, "values": {"mean_charges_e": {"K": 0.82, "Pd": -0.07, "Np": 1.81, "Se": -0.85}, "charges_of_unlike_sites_e": {"Se1": -0.75, "Se2": -0.9}, "mean_basin_volumes_Å3": {"K": 20.8, "Pd": 20.1, "Np": 19.7, "Se": 31.4}}, "ground_state": {"method": "r²SCAN+rVV10", "program": "our DFT code", "energy_above_hull_meV_per_atom": 57, "magnetic_order": "antiferromagnetic", "kind_of_order_is_decided_in_this_method": false}, "notes_on_the_results": {"notes": ["The remaining notes are on the crystal's structure and ground state.", "The magnetic order is undecided, since the lowest states are too close to rank with confidence.", "Spin–orbit coupling takes the ground state's density of states at the Fermi level from 0.42 to 0.55 per eV per atom."]}, "run_times": {"this_property": ["Our DFT code, r²SCAN+rVV10 single point with Bader charges (24 atoms, 144 k-points, spin-polarised): 12 min on 32 vCPUs (Intel Xeon)."]}}